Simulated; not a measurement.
{"formula": "Ba4InIrO8", "space_group": "Cmmm", "property": "surface energy and band edges", "of": {"face": "(0 1 0)", "termination": "O, with Ba2O at 0.21 Å beneath it as cut"}, "method": {"name": "r²SCAN on a slab, with HSE06 for the band edges that are marked so", "program": "dft", "known_error": "Magnets with a gap are untested, and on ten faces of other crystals ionisation energies were on average 0.8 eV too low in r²SCAN and 0.4 eV off in HSE06, and up to 1.7 and 1.1 too low."}, "notes": ["The slab was started in the crystal's magnetic order, and no other was tried at the face.", "The moments are sizes, for each element's outermost atoms, however deep those lie. Each is within a sphere whose radius is about 0.4 of its atom's shortest bond, so a change in that bond at the face changes the value by that alone.", "The cut breaks 11.5 Ba–O (2.58 to 2.75 Å) bonds per nm², for the two new faces together.", "The slab's atoms weren't shaken in DFT, so any distortion that orders the orbitals at the face may have been missed. In our tests with a U on six faces whose ions have a choice of orbitals, shaking lowered two surface energies, by 12 and 23%.", "The slab is bare and stoichiometric. A learned potential (PET-OMat) chose its cut and starting positions, from which r²SCAN relaxed it, with its middle held. A reconstruction may have been missed.", "The values leave out spin–orbit coupling.", "The remaining notes are on the crystal's structure and ground state.", "The magnetic orders were compared without spin–orbit coupling, which is strong on Ir, and can change which is lowest.", "r²SCAN can choose the wrong magnetic order, or give one to a crystal that really has none."], "caution": "The crystal's structure or ground state is in some doubt; see the notes after the results.", "values": {"surface_energy_J_per_m2": 0.51, "ionisation_energy_eV": 2.57, "electron_affinity_eV": 2.23, "ionisation_energy_hse06_eV": 3.49, "electron_affinity_hse06_eV": 1.9, "gap_at_face_eV": 0.34, "tensile_surface_stress_averaged_over_directions_N_per_m": 1.3, "outer_atoms_move_out_from_slab_middle_A": {"O": -0.01}, "moment_within_spheres_of_topmost_atoms_μB": {"Ir": 0.81}, "their_moment_within_spheres_in_the_crystal_μB": {"Ir": 0.83}}, "structure": {"cell": {"a": 5.904, "b": 13.144, "c": 5.906}, "sites": [["Ba", "4i", 0, 0.3572, 0], ["Ba", "4j", 0, 0.1421, 0.5], ["In", "2a", 0, 0, 0], ["Ir", "2c", 0.5, 0, 0.5], ["O", "4i", 0, 0.1606, 0], ["O", "4j", 0, 0.3515, 0.5], ["O", "8o", 0.2582, 0, 0.2645]], "relaxed_in": "r²SCAN", "starting_structure": "a guess, made by putting other elements into another crystal's structure, and relaxing or resizing it with learned potentials", "slab": {"atoms": 84, "thickness_A": 19.7, "surface_cell": {"a": 8.35, "b": 8.35, "gamma": 90.0}}}, "ground_state": {"method": "r²SCAN", "program": "dft", "energy_above_hull_meV_per_atom": 0, "magnetic_order": "antiferromagnetic"}, "notes_on_the_results": {"notes": ["The remaining notes are on the crystal's structure and ground state.", "Without a U, the gap in r²SCAN of a compound with moments on an open d shell can be several times too narrow.", "By the formula's charges, its Ir has four 5d electrons, and in an octahedron spin–orbit coupling usually leaves such an ion with no moment (J = 0). So the real crystal may well have no moments on Ir, and no order of them. In our tests K₂OsBr₆ and Ba₂YIrO₆ kept their moments even with the coupling, though both are really non-magnetic (Warzanowski et al., doi:10.1103/PhysRevB.108.125120, 2023; and Hammerath et al., arXiv:1707.06027, 2017)."]}, "run_times": {"this_property": ["The learned potential PET-OMat, first guess at the structure, which DFT may not use (28 atoms): 11 s on 4 vCPUs (AMD EPYC).", "The learned potential PET-OMat, screening and relaxations of candidate slabs, 5 runs: from 11 s (at most 96 atoms) to 4.4 min (at most 200 atoms, 6 faces) on 16 vCPUs (AMD EPYC), summing to 13 min.", "r²SCAN relaxation in a fixed cell, 6 runs (spin-polarised, cell with vacuum): from 35 s (56 atoms, 9 k-points, 5 steps) to 12 min (112 atoms, 12 k-points, 6 steps) on 16 vCPUs (AMD EPYC), summing to 28 min.", "r²SCAN relaxation in a fixed cell (168 atoms, 12 k-points, spin-polarised, cell with vacuum, 7 steps): 16 min on 32 vCPUs (AMD EPYC).", "r²SCAN single point, 13 runs (spin-polarised): from 13 s (56 atoms, 4 k-points, cell with vacuum) to 16 min (168 atoms, 9 k-points, cell with vacuum) on 16 vCPUs (AMD EPYC), summing to 47 min.", "r²SCAN single point, 2 runs (168 atoms, 20 k-points, spin-polarised, cell with vacuum): 20 to 24 min each on 32 vCPUs (Intel Xeon).", "r²SCAN single point with band energies, 4 runs (spin-polarised): from 8 s (28 atoms, 18 k-points, bands at 1 k-point) to 7.0 min (84 atoms, 16 k-points, bands at 20 k-points, cell with vacuum) on 16 vCPUs (AMD EPYC), summing to 9.8 min.", "r²SCAN single point with band energies (168 atoms, 20 k-points, bands at 14 k-points, spin-polarised, cell with vacuum): 28 min on 32 vCPUs (Intel Xeon).", "HSE06 single point with band energies (28 atoms, 18 k-points, bands at 3 k-points, spin-polarised): 62 s on 16 vCPUs (AMD EPYC).", "HSE06 single point, 2 runs (56 atoms, spin-polarised, cell with vacuum): 3.7 min (4 k-points) and 4.4 min (6 k-points) on 16 vCPUs (AMD EPYC).", "HSE06 single point (112 atoms, 4 k-points, spin-polarised, cell with vacuum): 32 min on 32 vCPUs (Intel Xeon).", "Together these used 93 vCPU-hours.", "These runs were for 3 cuts of its faces together."]}}